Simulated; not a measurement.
{"formula": "Ba2PdO2F2", "space_group": "I4/mmm", "property": "magnetic moments under pressure", "method": {"name": "r²SCAN, from cells of slightly less and more volume with the shape and atoms relaxed, at 0 K", "program": "dft", "known_error": "In our tests of r²SCAN on three strongly magnetic metals, the net moment's fall with pressure was within 12% of the measured one in two of them, but three times too small in YFe₂, and in 29 crystals whose d ln m/d ln V was 1 or more, another meta-GGA found no magnetic order in half, and typically differed by a factor of two in the rest."}, "notes": ["The remaining notes are on the crystal's structure and ground state.", "Without a U, r²SCAN can turn an insulating oxide or halide with moments into a metal.", "r²SCAN can give a metal moments that are too large, or that the real one lacks, and can choose the wrong order."], "values": {"log_moment_slope_with_log_volume": null, "hydrostatic_bulk_modulus_GPa": 88.7}, "structure": {"cell": {"a": 4.158, "c": 14.028}, "sites": [["Ba", "4e", 0, 0, 0.3653], ["Pd", "2a", 0, 0, 0], ["O", "4c", 0, 0.5, 0], ["F", "4d", 0, 0.5, 0.25]], "relaxed_in": "r²SCAN", "starting_structure": "a measured one from the Crystallography Open Database"}, "ground_state": {"method": "r²SCAN", "program": "dft", "energy_above_hull_meV_per_atom": 66, "magnetic_order": "ferromagnetic", "kind_of_order_is_decided_in_this_method": false}, "notes_on_the_results": {"notes": ["With 2% less and more volume (steps of 0.02 in ln V), and the shape and atoms relaxed, in the same magnetic order, the pressure changes by +1.85 and −1.69 GPa, which is a bulk modulus of 88.7 GPa. Each 1% of volume changes a by 0.27% and c by 0.45%.", "The moments are too weak for a slope, at 0.025 μB per atom. From the squeezed cell to the stretched one, the integral of the spin density's size is 0.021, 0.025 and 0.029 μB per atom."]}, "run_times": {"this_property": ["r²SCAN relaxation in a fixed cell, 5 runs (7 atoms, 800 k-points, spin-polarised): from 11 s (1 step) to 14 s (2 steps) on 16 vCPUs (AMD EPYC), summing to 65 s."]}}